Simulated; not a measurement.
{"formula": "KSrVSe4", "space_group": "P2_1/m", "property": "electric field gradients and quadrupole couplings", "method": {"name": "r²SCAN+rVV10", "program": "dft", "known_error": "In our tests on 74 crystals, 83 quadrupole couplings of various elements lay typically 10% from the measured ones, and within 25% four times in five, though small ones can be far off."}, "notes": ["The gradients are for atoms at rest. Vzz is the tensor's principal value of largest size. A coupling is the size of eQVzz/h, for the isotope's tabulated quadrupole moment Q (Stone, IAEA, INDC(NDS)-0833, 2021). A site's number counts its element's sites in the structure's order.", "The remaining notes are on the crystal's structure and ground state.", "The gap in r²SCAN+rVV10 is typically 20 to 30% too narrow, by our tests."], "caution": "Some of these results are doubtful; see the notes after them.", "structure": {"cell": {"a": 6.889, "b": 6.906, "c": 8.99, "beta": 108.12}, "sites": [["K", "2e", 0.2134, 0.25, 0.4257], ["Sr", "2e", 0.2711, 0.25, 0.9545], ["V", "2e", 0.7001, 0.25, 0.802], ["Se", "2e", 0.8788, 0.25, 0.0614], ["Se", "2e", 0.9037, 0.25, 0.6469], ["Se", "4f", 0.4851, 0.5077, 0.7489]], "relaxed_in": "r²SCAN+rVV10", "starting_structure": "a calculated one from the Alexandria database"}, "values": {"sites": {"K": {"Vzz_1e21_V_per_m2": 0.39, "asymmetry": 0.18, "isotope": "39K", "quadrupole_coupling_size_MHz": 0.575, "highest_NQR_line_MHz": 0.289}, "Sr": {"Vzz_1e21_V_per_m2": 3.57, "asymmetry": 0.71, "isotope": "87Sr", "quadrupole_coupling_size_MHz": 26.3, "highest_NQR_line_MHz": 4.2}, "V": {"Vzz_1e21_V_per_m2": -1.42, "asymmetry": 0.72, "Vzz_axis": "at 25° to its shortest bond (to Se)", "isotope": "51V", "quadrupole_coupling_size_MHz": 1.78, "highest_NQR_line_MHz": 0.36}, "Se1": {"Vzz_1e21_V_per_m2": 1.71, "asymmetry": 0.96}, "Se2": {"Vzz_1e21_V_per_m2": 2.13, "asymmetry": 0.34}, "Se3": {"Vzz_1e21_V_per_m2": 3.38, "asymmetry": 0.55}}}, "ground_state": {"method": "r²SCAN+rVV10", "program": "dft", "energy_above_hull_meV_per_atom": 0, "magnetic_order": "none"}, "notes_on_the_results": {"notes": ["By Löwdin's projections, V's d orbitals hold 3.76 electrons, and dxy + dx²−y² − (dxz + dyz)/2 − dz² is −0.05, with z along the axis of Vzz. These counts move charge from anions to cations, so they compare only between sites with like neighbours, and to about 0.03 electron. A positive imbalance makes Vzz more positive, but uneven p orbitals, which aren't counted, often outweigh it.", "Where the asymmetry is near 1, Vzz's sign and axis say little."]}, "run_times": {"this_property": ["r²SCAN+rVV10 single point with electric field gradients (14 atoms, 96 k-points): 17 s on 16 vCPUs (Intel Xeon).", "r²SCAN+rVV10 single point (14 atoms, 96 k-points): 22 s on 16 vCPUs (Intel Xeon).", "Together these used 10 vCPU-minutes."]}}